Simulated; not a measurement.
{"material": "Pm-3n V₃Sn(111) on Pnma MoGe₂(001)", "family": "joints between two conductors", "design": {"substrate": "MoGe2", "film": "V3Sn", "fit": 1}, "method": "One abrupt interface between two stoichiometric slabs in vacuum, at 0 K, with the film strained to the substrate. Each crystal was relaxed beforehand in r²SCAN+rVV10 in VASP. The learned potential PET-MAD ranked its faces and endings, and with D3 chose the arrangement, and but for a ferromagnet set the film's thinning and inner displacements and each slab's far face, which DFT holds as they are. r²SCAN+rVV10 in our DFT code (PAW, 480 eV, dipole correction) relaxed up to 6 Å on each side of the interface, and the same atoms of each slab alone, for up to three pairs of endings. The values are those of the pair with the highest work of separation less what its two cuts cost in the potential.", "check_against_measurements": {"summary": "The works were compared with published values for 30 pairs. The 6 pairs of solid elements, whose values rest on estimated surface energies, were 0.27 J/m² off (root mean square), but the 24 of a metal on a carbide, nitride or boride, mostly measured as liquid drops and then raised by 28% (the median by which the solid metals' calculated surface energies exceed their liquids' measured surface tensions), were 1.3 J/m² too high on average, and their differences hardly beat predicting none (1.15 against 1.26 J/m²). The work functions of 41 faces, nearly all of elements, were 0.31 eV off, and 0.11 eV too low on average. Works between other compounds, and the distance, are unchecked. About a fifth of the library was added after this comparison: most of its magnets, ordered alloys and semimetals, every crystal of over 24 atoms, and those with Pr, Nd or a noble gas.", "properties": {"work of separation": {"bar": "missed, with an error in a change of 1.18 J/m², against a bar of 0.45 and 1.44 for predicting no change", "least_change_taken_as_resolved": "1.45 J/m²"}, "contact potential": {"bar": "missed, with an error in a change of 0.41 eV, against a bar of 0.30 and 0.82 for predicting no change", "least_change_taken_as_resolved": "0.45 eV"}}}, "known_limit": "Where a line on other endings gives only their values, their warnings weren't printed. Such an ending may have a field, charge in its bands, next to no gap or rearranged atoms, as about half of those in a test of junctions did.", "warnings": ["Nothing tests whether the two crystals would react, or whether this interface could be grown. Other faces, endings or oxygen contents can give very different values."], "caution": "Some of these results are doubtful; see the notes after them.", "substrate": {"formula": "MoGe2", "space_group": "Pnma", "lattice_lengths_A": [6.334, 3.451, 8.56], "face": "(001)", "cells_in_the_ending": 1, "outer_planes_before_relaxing": "Ge, Mo at 0.3 Å, Mo at 1.7 Å, Ge at 2.0 Å", "bare_work_function_eV": 4.28}, "film": {"formula": "V3Sn", "space_group": "Pm-3n", "lattice_lengths_A": [4.928, 4.928, 4.928], "face": "(111)", "cells_in_the_ending": 1, "outer_planes_before_relaxing": "V₃, Sn at 0.7 Å, V₃ at 1.4 Å, Sn at 2.1 Å", "bare_work_function_eV": 4.03}, "fit": "1 cell of V₃Sn(111) on 2 of MoGe₂(001), with [1-10] along [010], in 43.7 Å² and 72 atoms; the film is strained by +5.0% and −0.9% in the plane and −2.2% along its normal", "values": {"work_of_separation_J_per_m2": 4.45, "shortest_distance_across_A": 2.39, "contact_potential_eV": -0.24}, "standard_errors": {}, "definitions": {"work_of_separation_J_per_m2": "The energy to part the interface into two relaxed slabs, with the film still strained.", "shortest_distance_across_A": "The shortest distance between an atom of the substrate and one of the film.", "contact_potential_eV": "The film's work function less the substrate's, on the bare faces that join."}, "search": ["the learned potential PET-MAD, with D3's dispersion, relaxed 64 placings of 4 pairs of endings, and has a work of separation of 4.63 J/m² for this one", "MoGe₂ ends, before relaxing and in one cell of its face, in Ge, Mo at 0.3 Å, Mo at 1.7 Å, Ge at 2.0 Å", "V₃Sn ends, before relaxing and in one cell of its face, in V₃, Sn at 0.7 Å, V₃ at 1.4 Å, Sn at 2.1 Å"], "other_endings": ["in the same DFT with MoGe₂ ending in Ge, Ge at 0.7 Å, Ge at 1.5 Å, Mo at 1.8 Å, which ranks 0.44 J/m² behind: contact potential −1.29 eV and work of separation 3.98 J/m²", "in the same DFT with V₃Sn ending in Sn, V₃ at 0.7 Å, Sn at 1.4 Å, V₃ at 2.1 Å, which ranks 0.70 J/m² behind: contact potential +0.07 eV and work of separation 3.76 J/m²"], "bonding": "shortest distance across 2.39 Å (V–Mo, the film's atom first); contacts within 1.17 times their covalent radii and 0.7 Å of both atoms' shortest: V–Mo 29.7 per nm² at 2.39–3.19 Å, V–Ge 18.3 per nm² at 2.48–2.85 Å, Sn–Ge 4.6 per nm² at 2.72–2.96 Å", "structure": {"cell_A": [[-6.903, 0.0, 0.0], [-3.451, -6.334, 0.0], [0.0, 0.0, 38.4]], "symbols": "Ge Ge Ge Mo Mo Ge Ge Ge Ge Mo Mo Ge Ge Ge Ge Mo Mo Ge Ge Ge Ge Mo Mo Ge Ge Ge Ge Mo Mo Ge Ge Ge Ge Mo Mo Ge Sn V V V Sn V V V Sn V V V Sn V V V Sn V V V Sn V V V Sn V V V Sn V V V Sn V V V", "substrate_atoms": 36, "positions_from_the_learned_potential_A": [[-6.03, -0.87, 6.69], [-4.31, -5.49, 7.45], [-6.04, -3.46, 8.48], [-4.31, -1.53, 8.71], [-4.31, -4.74, 10.0], [-6.04, -0.4, 10.33], [-4.31, -2.3, 11.14], [-6.04, -4.02, 11.84], [-4.31, -5.93, 12.62], [-6.04, -1.58, 12.96], [-6.05, -4.75, 14.31], [-4.32, -2.76, 14.62], [-6.03, -0.87, 15.42], [-4.3, -5.51, 16.07], [-6.05, -3.59, 16.86], [-4.34, -1.61, 17.27], [-4.23, -4.7, 18.45], [-5.96, -0.26, 18.93], [-2.58, -0.87, 6.69], [-7.76, -5.49, 7.45], [-2.59, -3.46, 8.48], [-0.86, -1.53, 8.71], [-7.76, -4.74, 10.0], [-2.59, -0.4, 10.33], [-7.76, -2.3, 11.14], [-2.59, -4.02, 11.84], [-7.77, -5.93, 12.62], [-2.59, -1.58, 12.96], [-9.48, -4.75, 14.31], [-7.76, -2.75, 14.62], [-2.6, -0.87, 15.42], [-7.77, -5.49, 16.16], [-2.54, -3.52, 16.87], [-7.73, -1.58, 17.26], [-7.79, -4.63, 18.66], [-2.66, -0.39, 18.69], [-8.07, -5.17, 31.71], [-5.38, -5.73, 30.66], [-1.92, -2.56, 30.67], [-6.32, -0.93, 30.69], [-4.6, -3.07, 30.38], [-3.66, -0.44, 29.6], [-7.29, -3.5, 29.57], [-2.96, -5.29, 29.58], [-1.15, -0.96, 28.62], [-5.4, -1.48, 28.18], [-5.46, -4.68, 28.24], [-2.86, -3.1, 28.19], [-8.07, -5.21, 27.49], [-7.21, -2.67, 26.73], [-3.75, -5.64, 26.67], [-3.03, -1.0, 26.71], [-4.63, -3.12, 26.08], [-2.01, -3.6, 25.37], [-5.45, -0.53, 25.41], [-6.29, -5.24, 25.39], [-1.17, -1.02, 24.7], [-3.77, -4.73, 24.01], [-3.8, -1.51, 23.98], [-6.43, -3.14, 24.0], [-8.09, -5.3, 23.32], [-5.51, -5.73, 22.69], [-2.03, -2.76, 22.76], [-6.24, -1.02, 22.69], [-4.57, -3.03, 21.87], [-4.06, -0.43, 20.93], [-7.27, -3.73, 21.3], [-2.84, -5.13, 21.08], [-1.13, -1.16, 20.79], [-6.03, -2.71, 19.44], [-5.54, -4.98, 20.4], [-2.7, -3.03, 19.64]], "relaxed_positions_A": [[-6.03, -0.87, 6.69], [-4.31, -5.49, 7.45], [-6.04, -3.46, 8.48], [-4.31, -1.53, 8.71], [-4.31, -4.74, 10.0], [-6.04, -0.4, 10.33], [-4.31, -2.3, 11.14], [-6.04, -4.02, 11.84], [-4.31, -5.93, 12.62], [-6.04, -1.58, 12.96], [-6.05, -4.75, 14.32], [-4.31, -2.76, 14.61], [-6.03, -0.87, 15.43], [-4.31, -5.51, 16.08], [-6.05, -3.59, 16.86], [-4.33, -1.63, 17.28], [-4.24, -4.68, 18.46], [-5.96, -0.24, 18.92], [-2.58, -0.87, 6.69], [-7.76, -5.49, 7.45], [-2.59, -3.46, 8.48], [-0.86, -1.53, 8.71], [-7.76, -4.74, 10.0], [-2.59, -0.4, 10.33], [-7.76, -2.3, 11.14], [-2.59, -4.02, 11.84], [-7.77, -5.93, 12.62], [-2.59, -1.58, 12.96], [-9.48, -4.74, 14.31], [-7.76, -2.75, 14.63], [-2.59, -0.87, 15.43], [-7.77, -5.49, 16.17], [-2.54, -3.53, 16.84], [-7.73, -1.58, 17.27], [-7.8, -4.6, 18.65], [-2.66, -0.39, 18.7], [-8.07, -5.17, 31.77], [-5.38, -5.72, 30.73], [-1.92, -2.55, 30.74], [-6.32, -0.92, 30.76], [-4.6, -3.06, 30.45], [-3.66, -0.43, 29.67], [-7.29, -3.49, 29.64], [-2.96, -5.28, 29.64], [-1.15, -0.96, 28.69], [-5.39, -1.47, 28.25], [-5.46, -4.67, 28.31], [-2.86, -3.09, 28.25], [-8.07, -5.2, 27.56], [-7.21, -2.66, 26.8], [-3.75, -5.63, 26.74], [-3.03, -0.99, 26.78], [-4.62, -3.11, 26.15], [-2.01, -3.6, 25.44], [-5.45, -0.52, 25.48], [-6.29, -5.23, 25.46], [-1.16, -1.01, 24.75], [-3.76, -4.72, 24.08], [-3.81, -1.51, 24.03], [-6.42, -3.15, 24.05], [-8.08, -5.29, 23.38], [-5.48, -5.69, 22.73], [-2.01, -2.73, 22.79], [-6.2, -1.02, 22.71], [-4.57, -3.07, 21.91], [-4.07, -0.42, 20.98], [-7.31, -3.7, 21.35], [-2.84, -5.11, 21.1], [-1.14, -1.11, 20.84], [-6.01, -2.66, 19.48], [-5.64, -4.97, 20.38], [-2.71, -2.99, 19.64]], "largest_force_eV_per_A": 0.037}, "notes_on_the_results": {"warnings": ["The interface has rearranged, moving an atom of V in V₃Sn by 1.4 Å. The work includes that, and another search could end elsewhere."]}, "run_times": ["structure search with the learned potential PET-MAD and D3 (72 atoms): 190 s on 16 vCPUs (AMD EPYC).", "r²SCAN+rVV10 relaxation of a slab in our DFT code, 7 runs (36 to 72 atoms): 81 to 524 s each on 16 vCPUs (AMD EPYC, Intel Xeon).", "r²SCAN+rVV10 single point of a slab in our DFT code, 7 runs (36 to 72 atoms): 43 to 239 s each on 16 vCPUs (AMD EPYC, Intel Xeon)."]}